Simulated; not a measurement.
{"formula": "Nb6Cr5Mn", "space_group": "Immm", "property": "electric field gradients and quadrupole couplings", "method": {"name": "r²SCAN", "program": "dft", "known_error": "In our tests on 74 crystals, none a known magnet or with a U, 83 quadrupole couplings lay typically 10% from the measured ones, but small ones can be far off, and in four salts with nearly degenerate d orbitals Fe's Mössbauer splittings were mostly 1.6 to 3 times too large."}, "notes": ["The gradients are for atoms at rest. Vzz is the tensor's principal value of largest size. A coupling is the size of eQVzz/h, for the isotope's tabulated quadrupole moment Q (Stone, IAEA, INDC(NDS)-0833, 2021). A site's number counts its element's sites in the structure's order.", "The gradients are those of the magnetic state, whose order, uneven filling of the orbitals or slight distortion can give a site a gradient or an asymmetry that the structure's symmetry forbids. Where it makes a site's atoms differ, the largest is given. An NQR line leaves out the hyperfine field of that order, which would split it.", "The remaining notes are on the crystal's structure and ground state.", "r²SCAN puts the magnetic metals Cr, Fe and Co too low in energy beside many of their compounds, so one that has been made can seem unstable, most of all where that element is among its competing phases.", "r²SCAN can give a metal moments that are too large, or that the real one lacks, and can choose the wrong order."], "caution": "Some of these results are doubtful; see the notes after them.", "values": {"sites": {"Nb1": {"Vzz_1e21_V_per_m2": -0.79, "asymmetry": 0.05, "Vzz_axis": "along a", "isotope": "93Nb", "quadrupole_coupling_size_MHz": 6.13, "highest_NQR_line_MHz": 1.02}, "Nb2": {"Vzz_1e21_V_per_m2": -0.53, "asymmetry": 0.19, "Vzz_axis": "along its bonds to Cr and Mn", "isotope": "93Nb", "quadrupole_coupling_size_MHz": 4.07, "highest_NQR_line_MHz": 0.676}, "Cr1": {"Vzz_1e21_V_per_m2": 0.6, "asymmetry": 0.04, "isotope": "53Cr", "quadrupole_coupling_size_MHz": 2.17, "highest_NQR_line_MHz": 1.09}, "Cr2": {"Vzz_1e21_V_per_m2": -0.02}, "Cr3": {"Vzz_1e21_V_per_m2": -0.25, "asymmetry": 0.36, "isotope": "53Cr", "quadrupole_coupling_size_MHz": 0.918, "highest_NQR_line_MHz": 0.469}, "Mn": {"Vzz_1e21_V_per_m2": 0.06, "asymmetry": 0.85, "isotope": "55Mn", "quadrupole_coupling_size_MHz": 0.49, "highest_NQR_line_MHz": 0.133}}}, "structure": {"cell": {"a": 4.378, "b": 6.194, "c": 13.115}, "sites": [["Nb", "4g", 0, 0.2517, 0], ["Nb", "8l", 0, 0.2491, 0.3342], ["Cr", "2b", 0, 0.5, 0.5], ["Cr", "4i", 0, 0, 0.1664], ["Cr", "4j", 0.5, 0, 0.3329], ["Mn", "2c", 0.5, 0.5, 0]], "relaxed_in": "r²SCAN", "starting_structure": "a guess, made by putting other elements into a known structure and scaling its cell"}, "ground_state": {"method": "r²SCAN", "program": "dft", "energy_above_hull_meV_per_atom": 147, "magnetic_order": "ferromagnetic"}, "notes_on_the_results": {"notes": ["At Nb1, a coarser mesh of k-points changes the gradient by 5%.", "By Löwdin's projections, Nb1's d orbitals hold 4.34 electrons, and dxy + dx²−y² − (dxz + dyz)/2 − dz² is +0.03, with z along the axis of Vzz; Nb2's d orbitals hold 4.33 electrons, and dxy + dx²−y² − (dxz + dyz)/2 − dz² is +0.02, with z along the axis of Vzz. These counts move charge from anions to cations, so they compare only between sites with like neighbours, and to about 0.03 electron. A positive imbalance makes Vzz more positive, but uneven p orbitals, which aren't counted, often outweigh it.", "At Cr1, Cr2, Cr3 and Mn, a coarser mesh of k-points may change the gradient by up to a quarter, or by 0.04 × 10²¹ V/m² where it is small.", "At Cr2 the asymmetry comes out as 0.60, and 53Cr's coupling and highest NQR line as 0.081 and 0.043 MHz. Only Vzz is given as a value, and it shows only that the gradient is near zero, since in a metal so small a one may be mostly the k-mesh's noise.", "Where the asymmetry is near 1, Vzz's sign and axis say little."]}, "run_times": {"this_property": ["r²SCAN single point with electric field gradients, 2 runs (12 atoms, spin-polarised): 47 s (480 k-points) and 1.8 min (1,125 k-points) on 16 vCPUs (AMD EPYC).", "r²SCAN single point (12 atoms, 480 k-points, spin-polarised): 61 s on 16 vCPUs (AMD EPYC).", "Together these used 57 vCPU-minutes."]}}